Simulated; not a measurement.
{"formula": "C2H9GeNO", "space_group": "Pnma", "property": "band gap under pressure", "method": {"name": "r²SCAN+rVV10, from cells of slightly less and more volume with the shape and atoms relaxed, at 0 K", "program": "dft", "known_error": "In our tests of r²SCAN on nine mostly stiff crystals without moments, the gap's dE/d ln V was on average 1.0 eV from the measured one and its dE/dP 7 meV per GPa, though a soft crystal's error per GPa can be many times that."}, "notes": ["Its molecules, chains or layers are only weakly bound to one another, so the modulus, and any slope per GPa, is rough.", "The remaining notes are on the crystal's structure and ground state.", "In a crystal of molecules, the gap in r²SCAN+rVV10 was typically 35 to 45% narrower than by G₀W₀ in our tests."], "caution": "Some of these results are doubtful; see the notes after them.", "values": {"gap_slope_with_pressure_meV_per_GPa": -3.3, "gap_slope_with_log_volume_eV": 0.03, "least_direct_gap_slope_with_log_volume_eV": -0.03, "hydrostatic_bulk_modulus_GPa": 8.5}, "structure": {"cell": {"a": 7.913, "b": 9.465, "c": 6.941}, "sites": [["N", "4c", 0.244, 0.25, 0.1089], ["H", "4c", 0.1302, 0.25, 0.5773], ["H", "8d", 0.0123, 0.6152, 0.1448], ["H", "8d", 0.0414, 0.6198, 0.661], ["H", "8d", 0.2013, 0.6202, 0.8411], ["H", "8d", 0.2379, 0.5309, 0.6204], ["Ge", "4c", 0.0725, 0.25, 0.7863], ["C", "8d", 0.1784, 0.6231, 0.686], ["O", "4c", 0.2796, 0.25, 0.9034]], "relaxed_in": "r²SCAN+rVV10", "starting_structure": "a measured one from the Crystallography Open Database"}, "ground_state": {"method": "r²SCAN+rVV10", "program": "dft", "energy_above_hull_meV_per_atom": 333, "band_gap_eV": 3.86, "magnetic_order": "none"}, "notes_on_the_results": {"notes": ["With 2% less and more volume (steps of 0.02 in ln V), and the shape and atoms relaxed, the pressure changes by +0.18 and −0.16 GPa, which is a bulk modulus of 8.5 GPa. Each 1% of volume changes a by 0.27%, b by 0.36% and c by 0.36%.", "The r²SCAN+rVV10 gap changes by −1 meV when squeezed and by 0 meV when stretched, so dE/d ln V is 0.03 eV and dE/dP is −3.3 meV per GPa.", "The least direct gap changes by 0 meV when squeezed and by −1 meV when stretched, so its dE/d ln V is −0.03 eV and its dE/dP is 4.0 meV per GPa.", "A slope of under 1 eV in the volume is within the method's error, so even its sign is unsure.", "The remaining notes are on the crystal's structure and ground state.", "Its volume ends 7% smaller than in the measured structure from which it began. The calculation leaves out thermal and zero-point expansion."]}, "run_times": {"this_property": ["r²SCAN+rVV10 relaxation in a fixed cell, 8 runs (56 atoms, 72 k-points): from 14 s (1 step) to 62 s (8 steps) on 16 vCPUs (Intel Xeon), summing to 4.5 min.", "r²SCAN+rVV10 single point with band energies, 3 runs (56 atoms, 24 k-points): from 19 s (bands at 55 k-points) to 23 s (bands at 36 k-points) on 16 vCPUs (Intel Xeon), summing to 61 s.", "Together these used 88 vCPU-minutes."]}}